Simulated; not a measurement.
{"series": "Ions by the loss of CO from Mo(CO)ₙ(N2), in the gas", "what_changes": "the number of CO ligands, n", "about": "These values are gathered from the members' own records, and the series may have further members that aren't given here. A pair of members is compared in the methods that have both. The methods disagree on it if two put it in opposite orders, each by more than any stated margin, and it's otherwise too close to tell if one is within that margin. Signs are counted likewise. A percentage is null where the mean size is within the margin. Agreement between methods doesn't show that they're right.", "quantities": [{"quantity": "the threshold at 0 K of dissociative ionisation, in eV", "methods_and_checks": ["A threshold is the least energy that an electron has to bring for the parts at rest, with no barrier or resonance calculated, and a negative one means that the step gives out energy. Single points in PySCF, in a triple-zeta basis with diffuse functions (quadruple zeta for CCSD(T)), on ωB97X-D3(BJ) structures, with a shared spin–orbit shift and, unless the value is vertical, zero-point energy. A member may never have been made. Each ion has the lowest form that any start reached. Other isomers weren't searched for, and may lie lower. The check that follows covers only the members that are marked as within it. On 16 measured thresholds of dissociative ionisation (of halomethanes, three hydrides and three carbonyls), ωB97M-V is off by a mean of 0.25 eV (2.1%), which passes the limit of 3% that was set beforehand, as do its trends."], "members": [{"member": "e⁻ + Mo(CO)(N2) → Mo(N2)⁺ (rearranged) + CO + 2 e⁻", "note": "Mo(N2)⁺ has 1 new Mo–N contact at a bonding distance (2.25 Å). So this value isn't comparable with an intact ion's. The methods disagree on the spin of Mo(CO)(N2): the triplet is lower in B2GP-PLYP-D3(BJ), by up to 0.09 eV. The relaxed Mo(CO)(N2) is taken as the quintet in every method.", "ωB97M-V": 7.24, "PBE0-D3(BJ)": 7.91, "r²SCAN-D4": 8.25, "B2GP-PLYP-D3(BJ)": 7.54, "CCSD(T)": 7.45}, {"member": "e⁻ + Mo(CO)2(N2) → Mo(CO)(N2)⁺ + CO + 2 e⁻", "note": "CCSD(T) is unsure, since its triples move it by 1.08 eV for this value.", "ωB97M-V": 8.1, "PBE0-D3(BJ)": 8.87, "r²SCAN-D4": 9.24, "B2GP-PLYP-D3(BJ)": 8.98, "CCSD(T)": 8.43}, {"member": "e⁻ + Mo(CO)5(N2) → Mo(CO)4(N2)⁺ + CO + 2 e⁻", "note": "ωB97M-V lies 0.63 eV outside the other functionals' range for this value, so the main value is unsure. In smaller compounds of transition metals where it did so, CCSD(T) usually lay towards the others.", "ωB97M-V": 9.17, "PBE0-D3(BJ)": 9.8, "r²SCAN-D4": 10.03, "B2GP-PLYP-D3(BJ)": 9.94}], "agreement": {"margin": 0.05, "all methods": {"on_each_member's_sign": {"agree": 3, "disagree": 0}, "on_each_pair's_order": {"agree": 3, "disagree": 0}}, "PBE0-D3(BJ) against ωB97M-V": {"on_each_member's_sign": {"agree": 3, "disagree": 0}, "on_each_pair's_order": {"agree": 3, "disagree": 0}, "mean_difference": 0.69, "mean_absolute_difference_as_percent_of_the_mean_size": 8.4, "mean_absolute_difference_in_changes_between_members_as_percent_of_their_mean_size": 7.3}, "r²SCAN-D4 against ωB97M-V": {"on_each_member's_sign": {"agree": 3, "disagree": 0}, "on_each_pair's_order": {"agree": 3, "disagree": 0}, "mean_difference": 1.0, "mean_absolute_difference_as_percent_of_the_mean_size": 12.3, "mean_absolute_difference_in_changes_between_members_as_percent_of_their_mean_size": 14.5}, "B2GP-PLYP-D3(BJ) against ωB97M-V": {"on_each_member's_sign": {"agree": 3, "disagree": 0}, "on_each_pair's_order": {"agree": 3, "disagree": 0}, "mean_difference": 0.65, "mean_absolute_difference_as_percent_of_the_mean_size": 8.0, "mean_absolute_difference_in_changes_between_members_as_percent_of_their_mean_size": 30.1}, "CCSD(T) against ωB97M-V": {"on_each_member's_sign": {"agree": 2, "disagree": 0}, "on_each_pair's_order": {"agree": 1, "disagree": 0}, "mean_difference": 0.27, "mean_absolute_difference_as_percent_of_the_mean_size": 3.5, "mean_absolute_difference_in_changes_between_members_as_percent_of_their_mean_size": 14.0}}}, {"quantity": "the threshold at 0 K of dissociative attachment, with the electron on what remains, in eV", "methods_and_checks": ["A threshold is the least energy that an electron has to bring for the parts at rest, with no barrier or resonance calculated, and a negative one means that the step gives out energy. Single points in PySCF, in a triple-zeta basis with diffuse functions (quadruple zeta for CCSD(T)), on ωB97X-D3(BJ) structures, with a shared spin–orbit shift and, unless the value is vertical, zero-point energy. A member may never have been made. Each ion has the lowest form that any start reached. Other isomers weren't searched for, and may lie lower. Thresholds of attachment aren't checked against measurements."], "members": [{"member": "e⁻ + Mo(CO)(N2) → Mo(N2)⁻ + CO", "note": "The methods disagree on the spin of Mo(CO)(N2): the triplet is lower in B2GP-PLYP-D3(BJ), by up to 0.09 eV. The relaxed Mo(CO)(N2) is taken as the quintet in every method.", "ωB97M-V": 0.3, "PBE0-D3(BJ)": 1.1, "r²SCAN-D4": 1.33, "B2GP-PLYP-D3(BJ)": 0.69, "CCSD(T)": 0.3}, {"member": "e⁻ + Mo(CO)2(N2) → Mo(CO)(N2)⁻ + CO", "note": "The methods disagree on the spin of Mo(CO)(N2)⁻: the doublet is lower in B2GP-PLYP-D3(BJ), by up to 0.51 eV. The relaxed Mo(CO)(N2)⁻ is taken as the quartet in every method. The double hybrid lies 0.85 eV outside the other functionals' range for this value. Either side may be wrong, as where one determinant describes a species badly. Its own record has more doubts.", "ωB97M-V": 1.28, "PBE0-D3(BJ)": 1.12, "r²SCAN-D4": 0.98, "B2GP-PLYP-D3(BJ)": 2.13, "CCSD(T)": 1.21}, {"member": "e⁻ + Mo(CO)5(N2) → Mo(CO)4(N2)⁻ + CO", "ωB97M-V": -0.04, "PBE0-D3(BJ)": -0.16, "r²SCAN-D4": -0.3, "B2GP-PLYP-D3(BJ)": -0.07}], "agreement": {"margin": 0.05, "all methods": {"on_each_member's_sign": {"agree": 2, "disagree": 0, "too_close_to_tell": 1}, "on_each_pair's_order": {"agree": 2, "disagree": 1}}, "PBE0-D3(BJ) against ωB97M-V": {"on_each_member's_sign": {"agree": 2, "disagree": 0, "too_close_to_tell": 1}, "on_each_pair's_order": {"agree": 2, "disagree": 0, "too_close_to_tell": 1}, "mean_difference": 0.173, "mean_absolute_difference_as_percent_of_the_mean_size": 66.7, "mean_absolute_difference_in_changes_between_members_as_percent_of_their_mean_size": 72.7}, "r²SCAN-D4 against ωB97M-V": {"on_each_member's_sign": {"agree": 2, "disagree": 0, "too_close_to_tell": 1}, "on_each_pair's_order": {"agree": 2, "disagree": 1}, "mean_difference": 0.157, "mean_absolute_difference_as_percent_of_the_mean_size": 98.1, "mean_absolute_difference_in_changes_between_members_as_percent_of_their_mean_size": 100.8}, "B2GP-PLYP-D3(BJ) against ωB97M-V": {"on_each_member's_sign": {"agree": 2, "disagree": 0, "too_close_to_tell": 1}, "on_each_pair's_order": {"agree": 3, "disagree": 0}, "mean_difference": 0.403, "mean_absolute_difference_as_percent_of_the_mean_size": 78.4, "mean_absolute_difference_in_changes_between_members_as_percent_of_their_mean_size": 66.7}, "CCSD(T) against ωB97M-V": {"on_each_member's_sign": {"agree": 2, "disagree": 0}, "on_each_pair's_order": {"agree": 1, "disagree": 0}, "mean_difference": -0.035, "mean_absolute_difference_as_percent_of_the_mean_size": 4.4, "mean_absolute_difference_in_changes_between_members_as_percent_of_their_mean_size": 7.1}}}]}